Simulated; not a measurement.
{"formula": "Cs2MnVS4", "space_group": "Fddd", "property": "magnetic ground state among collinear orders", "method": {"name": "r²SCAN+rVV10", "program": "dft", "known_error": "On insulators without a U in our tests, it told rightly whether a magnet has a net moment or is an antiferromagnet in 124 of 135, missed measured ordered moments by 0.4 μB on average, and gave an order to 9 of 22 that really have none. Its competing phases and elements may have used any of our builds. Put on one zero, their energies agreed within 0.13 meV per atom in nine of ten, but about one magnetic run in fifty ended in another state."}, "notes": ["The moments are spins alone, and a site's is that within a sphere whose radius is about 0.4 of its atom's shortest bond.", "Without a U, the gap in r²SCAN+rVV10 of a compound with moments on an open d shell can be several times too narrow."], "caution": "Some of these results are doubtful; see the notes after them.", "values": {"magnetic_order": "ferrimagnetic", "kind_of_order_is_decided_in_this_method": false, "net_moment_μB_per_formula_unit": 4.0, "magnetisation_T": 0.19, "site_moments_μB": {"Mn": 3.88, "V": -0.48}, "list_of_orders_from_another_structure_or_filling": [{"order": "spins opposed in none of the Mn–Mn pairs at 5.60 Å, half at 7.17 Å and all at 7.49 Å", "energy_meV_per_magnetic_atom": -0.5}, {"order": "parallel spins on Mn with V opposed", "energy_meV_per_magnetic_atom": 0}, {"order": "spins opposed in none of the Mn–Mn pairs at 5.60 Å, half at 7.17 Å and none at 7.49 Å", "energy_meV_per_magnetic_atom": 0.6}, {"order": "spins opposed in none of the Mn–Mn pairs at 5.60 Å, all at 7.17 Å and none at 7.49 Å", "energy_meV_per_magnetic_atom": 1.2}, {"order": "spins opposed in all of the Mn–Mn pairs at 5.60 Å, 3/4 at 7.17 Å and half at 7.49 Å (0.7 μB on V)", "energy_meV_per_magnetic_atom": 88}]}, "structure": {"origin_choice": 2, "cell": {"a": 5.639, "b": 13.944, "c": 24.38}, "sites": [["Cs", "16g", -0.375, 0.125, 0.3022], ["Mn", "8a", 0.125, 0.125, 0.125], ["V", "8b", 0.125, 0.125, 0.625], ["S", "32h", 0.1026, 0.2829, 0.9265]], "relaxed_in": "r²SCAN+rVV10", "starting_structure": "a calculated one from the Alexandria database"}, "ground_state": {"method": "r²SCAN+rVV10", "program": "dft", "energy_above_hull_meV_per_atom": 16}, "notes_on_the_results": {"notes": ["By their coarse meshes of k-points, the list's energies can be several meV off.", "The runs in the list of orders had another structure, spin state or filling of the orbitals than the ground state, so their energies don't measure the coupling of its spins.", "The crystal's relaxation moved far from the starting structure.", "The magnetic order is undecided, since the lowest states are too close to rank with confidence. One of them has opposed spins and no net moment, and the values are for another.", "This is the lowest state found from 11 collinear starts. The list's distances and energies, per Mn, are from rougher runs with fewer k-points, on the structure to which parallel spins first relaxed. With the two compared states relaxed and with the full k-points, the best other state whose large spins aren't parallel (spins opposed in none of the pairs at 5.60 Å, all at 7.17 Å and none at 7.49 Å) lies 0.2 meV per Mn higher. In the rougher runs, an opposed order at +1.2 meV per Mn has a gap in r²SCAN+rVV10 that is 0.07 eV wider than parallel spins'. The list leaves out further states, from +88 up.", "Parallel spins gain 97 meV per Mn by a distortion that changes the crystal's symmetry, to which an opposed order led, and the comparison allows for that."]}}